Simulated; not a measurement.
{"material": "amorphous SiO₂/largely crystalline HfO₂ with an oxide layer of 75% V and 25% Mg", "family": "dipole layers between amorphous silica and largely crystalline hafnia", "design": {"dopant": "Mg", "codopant": "V", "share": 75}, "added_cations_1e14_per_cm2": {"Mg": 1.81, "V": 5.44}, "method": "Learned potentials made this structure. NEP89 quenched the two films, and PET-MAD relaxed them, and then, with every mass set to 25 u, melted the middle of the stack at 5000 K, held it at 3200 K for 4.5 ps, cooled it to 1400 K in 9 ps and then to 100 K, and relaxed it. r²SCAN at 500 eV (PAW, Γ point, dipole correction) then relaxed it for up to 12 steps, towards 0.12 eV/Å. Atoms tagged 0 stayed where the potentials put them, and those tagged 2 moved as one body. The undoped stacks' and crystalline oxides' values were calculated beforehand in the DFT code, with the same PAW files. A threshold shift is the vacuum step of a blank, which is the same stack with a layer of HfO₂, less this stack's.", "check_against_measurements": "This method missed its check: for six elements, differences between mean shifts were 0.32 V off, where 0.25 was allowed and predicting no change gives 0.44. That supports a large change's direction, and not its size. The other quantities are unchecked. No measured shift was compared for V.", "limits": "There is no silicon channel, gate metal or fixed charge, and the layer was put at the interface by hand. The potentials have no explicit long-range electrostatics. PET-MAD's energies favour large dipoles more than r²SCAN's do, so it probably exaggerates differences between layers. The slab's free faces can set its gap. The melt's height is fixed by an assumed volume for each oxide, which the added thickness mostly repeats.", "note": "This is one small glass. Its step scatters from glass to glass by 0.6 to 1.2 V, depending on the layer, so only the mean of many is a prediction. A state's shares are as the DFT code divides it among the atoms, and another division would give other shares.", "zero_of_the_shifts": "The blank only adds HfO₂ to HfO₂, which should shift nothing, yet its vacuum step lies 0.26 ± 0.05 V from that of the stack with no layer, for an unknown cause. So the zero of these shifts is unsure by about that much, and those from the blank were mostly more negative than the measured ones. This layer's mean shift is negative from the blank and positive from the stack with no layer, so the calculation doesn't show which way it moves a threshold.", "threshold_shift_of_all_cells_V": {"mean": -0.154, "standard_error": 0.07, "cells": 122, "mean_from_the_stack_with_no_layer": 0.121}, "r2SCAN": {"vacuum_step_hafnia_less_silica_eV": -1.213, "slab_gap_eV": 2.507, "highest_filled_state_shares": {"O": 0.95, "Si": 0.0, "Hf": 0.05, "V": 0.0, "Mg": 0.0}, "lowest_empty_state_shares": {"O": 0.27, "Si": 0.01, "Hf": 0.01, "V": 0.71, "Mg": 0.0}, "threshold_shift_V": -0.307, "largest_force_left_eV_per_angstrom": 0.115, "dopants": {"Mg": {"effective_coordination_number": 4.41, "oxygen_bond_angstrom": 2.051, "share_of_its_oxygens_on_Si": 0.0, "share_of_its_oxygens_on_Hf": 0.88}, "V": {"effective_coordination_number": 3.68, "oxygen_bond_angstrom": 1.714, "share_of_its_oxygens_on_Si": 0.24, "share_of_its_oxygens_on_Hf": 0.48}}, "Si_O_Si_bridges": 45, "oxygens_on_one_Si": 6, "O_O_bonds": 0}, "structure_from_the_learned_potentials": {"cell_angstrom": [10.5, 10.5, 30.0], "elements": "O Si O Si O O O Si O O Si Si O O Si Si O Si O Si O O O O O O Si O O Si Si O Si O O O O O O O O O Si O Si Si Si Si O O O O O O O O Si Si O O O O Si Si O O Si O O O O Si O O Hf O Hf O O O O O O O Hf Hf O Hf O O O O O O O O O O O Hf O Hf O O O Hf Hf O Hf O Hf O O O O Hf O O O O O Hf Hf Hf O Hf O Hf O O O O O Hf Hf O Hf Hf Hf O Hf O Hf O V O V O O O Mg O O O O V O O O V V O O O O O Mg V O", "tags": "1001101011100111000101100011100111001000000110010111100010001011001111101211211111111112221221112222222121112221222121212221111122212112222111221111111111111111111111111", "positions_angstrom": [[5.265, 1.242, 12.058], [8.084, 5.656, 6.798], [2.458, 1.23, 7.994], [0.724, 1.651, 12.263], [4.031, 6.072, 10.102], [4.621, 7.228, 5.703], [2.483, 3.086, 10.021], [8.967, 0.831, 7.382], [4.043, 7.02, 12.471], [5.745, 7.986, 10.675], [2.923, 3.485, 11.52], [7.81, 8.662, 6.999], [7.625, 8.585, 8.632], [8.519, 7.23, 10.766], [3.064, 6.334, 11.388], [6.492, 9.086, 9.718], [8.011, 5.58, 8.426], [2.859, 3.557, 5.965], [8.404, 7.239, 6.471], [7.625, 5.744, 13.884], [5.014, 1.647, 7.44], [6.977, 0.534, 13.977], [4.053, 0.466, 14.361], [6.356, 9.006, 6.367], [0.539, 3.223, 8.162], [4.599, 8.04, 8.166], [5.777, 2.587, 11.311], [9.076, 4.675, 10.621], [6.664, 6.461, 12.774], [5.016, 5.669, 6.117], [3.93, 6.607, 8.592], [7.467, 9.781, 10.815], [1.238, 7.402, 9.411], [2.413, 4.964, 11.908], [9.648, 1.973, 6.433], [4.716, 5.544, 7.694], [0.917, 0.866, 10.816], [10.43, 6.488, 9.15], [6.643, 5.344, 6.033], [5.637, 10.237, 8.956], [2.336, 6.854, 8.35], [2.965, 3.714, 7.576], [6.07, 1.26, 8.587], [7.257, 3.058, 11.742], [5.55, 7.541, 12.253], [10.417, 3.417, 6.643], [4.815, 8.59, 6.637], [7.071, 9.452, 13.82], [9.85, 0.458, 8.676], [9.962, 9.441, 11.095], [5.784, 1.347, 16.387], [10.324, 8.889, 15.025], [1.826, 7.26, 10.924], [3.967, 4.629, 5.37], [7.546, 1.38, 7.94], [0.984, 8.976, 9.242], [8.585, 8.743, 11.398], [3.644, 0.997, 6.852], [3.87, 9.921, 6.422], [9.304, 4.615, 6.413], [4.543, 3.601, 11.6], [1.226, 3.705, 5.661], [8.971, 6.017, 9.717], [8.731, 3.72, 11.887], [8.76, 9.914, 6.594], [3.258, 1.998, 5.605], [0.188, 10.238, 9.885], [1.298, 10.405, 16.606], [5.884, 2.327, 9.741], [8.581, 4.634, 13.214], [8.336, 8.825, 13.002], [2.073, 2.758, 8.528], [3.878, 5.875, 18.672], [3.262, 9.096, 22.809], [6.399, 3.552, 16.01], [6.75, 7.777, 19.046], [1.51, 7.982, 23.094], [8.76, 6.669, 14.651], [6.924, 4.783, 19.39], [1.454, 2.439, 20.966], [9.964, 10.264, 18.693], [10.267, 2.38, 18.906], [8.547, 7.394, 20.865], [5.023, 2.55, 21.034], [3.29, 1.228, 20.459], [3.276, 6.712, 20.507], [4.884, 5.319, 20.899], [10.261, 0.069, 24.197], [8.509, 4.166, 24.623], [5.008, 4.166, 24.63], [8.469, 10.28, 20.754], [8.512, 1.36, 24.572], [1.512, 9.42, 24.621], [3.18, 8.37, 19.195], [1.772, 5.305, 20.418], [3.954, 0.3, 18.298], [10.26, 9.096, 22.808], [8.509, 9.418, 24.623], [5.01, 6.609, 24.573], [3.262, 5.316, 24.199], [10.257, 1.319, 22.612], [3.262, 0.065, 24.2], [1.507, 6.61, 24.566], [8.396, 2.384, 20.76], [1.506, 1.362, 24.569], [0.008, 6.488, 20.522], [10.183, 1.043, 20.359], [0.559, 0.784, 13.657], [6.76, 0.067, 24.199], [3.263, 3.846, 22.808], [8.508, 2.731, 23.097], [1.652, 0.076, 20.0], [6.756, 3.847, 22.81], [3.262, 1.319, 22.617], [5.011, 9.417, 24.626], [1.202, 3.719, 19.273], [6.755, 6.57, 22.617], [10.464, 7.882, 19.097], [6.758, 9.098, 22.807], [3.205, 2.214, 16.444], [10.26, 6.568, 22.613], [8.509, 7.982, 23.097], [6.759, 5.315, 24.201], [1.327, 9.26, 18.418], [5.946, 2.155, 18.845], [8.55, 8.87, 19.255], [7.909, 2.972, 17.098], [5.134, 9.069, 19.044], [1.513, 4.168, 24.623], [3.261, 6.569, 22.615], [5.014, 1.36, 24.575], [1.642, 4.321, 17.385], [8.512, 6.607, 24.567], [5.023, 3.965, 19.417], [6.623, 6.415, 20.524], [10.261, 3.844, 22.808], [5.01, 7.979, 23.098], [1.512, 2.73, 23.095], [10.261, 5.316, 24.196], [7.005, 10.28, 18.646], [6.75, 1.1, 20.451], [5.719, 8.843, 13.202], [5.009, 2.729, 23.1], [6.759, 1.321, 22.615], [8.861, 8.103, 15.582], [2.13, 2.443, 12.461], [0.225, 0.091, 15.302], [2.104, 3.983, 14.814], [8.837, 7.96, 17.201], [4.99, 10.473, 20.579], [7.691, 0.987, 17.134], [6.767, 5.241, 15.128], [9.32, 0.663, 15.922], [9.953, 4.882, 19.498], [1.967, 7.711, 17.105], [3.504, 6.991, 17.271], [9.912, 2.624, 12.091], [4.742, 8.131, 17.141], [5.067, 7.834, 20.898], [5.313, 1.26, 13.836], [4.49, 1.722, 17.454], [3.238, 2.781, 19.117], [1.56, 7.734, 21.087], [5.427, 2.908, 14.334], [3.607, 5.784, 16.034], [4.873, 3.786, 17.255], [8.539, 3.596, 18.951], [2.843, 4.082, 16.195], [7.353, 8.956, 15.359]]}, "structure_after_r2SCAN": {"cell_angstrom": [10.5, 10.5, 30.0], "elements": "O Si O Si O O O Si O O Si Si O O Si Si O Si O Si O O O O O O Si O O Si Si O Si O O O O O O O O O Si O Si Si Si Si O O O O O O O O Si Si O O O O Si Si O O Si O O O O Si O O Hf O Hf O O O O O O O Hf Hf O Hf O O O O O O O O O O O Hf O Hf O O O Hf Hf O Hf O Hf O O O O Hf O O O O O Hf Hf Hf O Hf O Hf O O O O O Hf Hf O Hf Hf Hf O Hf O Hf O V O V O O O Mg O O O O V O O O V V O O O O O Mg V O", "tags": "1001101011100111000101100011100111001000000110010111100010001011001111101211211111111112221221112222222121112221222121212221111122212112222111221111111111111111111111111", "positions_angstrom": [[5.282, 1.19, 12.031], [8.084, 5.656, 6.798], [2.458, 1.23, 7.994], [0.724, 1.619, 12.256], [4.02, 6.047, 10.092], [4.621, 7.228, 5.703], [2.473, 3.074, 10.022], [8.967, 0.831, 7.382], [4.047, 6.983, 12.462], [5.741, 7.953, 10.656], [2.917, 3.459, 11.525], [7.81, 8.662, 6.999], [7.625, 8.585, 8.632], [8.515, 7.201, 10.757], [3.059, 6.309, 11.383], [6.485, 9.076, 9.718], [8.011, 5.58, 8.426], [2.859, 3.557, 5.965], [8.404, 7.239, 6.471], [7.621, 5.682, 13.858], [5.014, 1.647, 7.44], [6.988, 0.467, 13.974], [4.084, 0.384, 14.342], [6.356, 9.006, 6.367], [0.539, 3.223, 8.162], [4.599, 8.04, 8.166], [5.773, 2.556, 11.308], [9.07, 4.642, 10.6], [6.671, 6.4, 12.738], [5.016, 5.669, 6.117], [3.93, 6.607, 8.592], [7.45, 9.746, 10.834], [1.238, 7.401, 9.411], [2.411, 4.941, 11.908], [9.648, 1.973, 6.433], [4.716, 5.544, 7.694], [0.927, 0.838, 10.813], [10.43, 6.488, 9.15], [6.643, 5.344, 6.033], [5.637, 10.237, 8.956], [2.336, 6.854, 8.35], [2.965, 3.714, 7.576], [6.07, 1.26, 8.587], [7.261, 3.007, 11.729], [5.559, 7.49, 12.233], [10.417, 3.417, 6.643], [4.815, 8.59, 6.637], [7.092, 9.385, 13.816], [9.85, 0.458, 8.676], [9.94, 9.434, 11.074], [5.802, 1.294, 16.36], [10.317, 8.845, 15.011], [1.828, 7.243, 10.92], [3.967, 4.629, 5.37], [7.546, 1.38, 7.94], [0.984, 8.976, 9.242], [8.583, 8.709, 11.39], [3.644, 0.997, 6.852], [3.87, 9.921, 6.422], [9.304, 4.615, 6.413], [4.537, 3.564, 11.608], [1.226, 3.705, 5.661], [8.975, 5.996, 9.715], [8.732, 3.677, 11.861], [8.76, 9.914, 6.594], [3.258, 1.998, 5.605], [0.183, 10.232, 9.88], [1.291, 10.376, 16.58], [5.871, 2.33, 9.732], [8.581, 4.576, 13.194], [8.354, 8.765, 12.995], [2.073, 2.758, 8.528], [3.874, 5.816, 18.636], [3.27, 9.013, 22.776], [6.408, 3.487, 15.982], [6.763, 7.71, 19.016], [1.517, 7.898, 23.061], [8.76, 6.602, 14.62], [6.922, 4.709, 19.373], [1.462, 2.368, 20.924], [9.967, 10.201, 18.658], [10.264, 2.313, 18.878], [8.55, 7.32, 20.835], [5.029, 2.487, 20.996], [3.301, 1.159, 20.428], [3.274, 6.647, 20.472], [4.88, 5.257, 20.863], [10.268, -0.014, 24.164], [8.516, 4.083, 24.59], [5.015, 4.082, 24.598], [8.481, 10.211, 20.734], [8.519, 1.277, 24.539], [1.52, 9.337, 24.588], [3.187, 8.302, 19.154], [1.776, 5.237, 20.363], [3.956, 0.233, 18.264], [10.267, 9.013, 22.775], [8.516, 9.335, 24.59], [5.017, 6.526, 24.54], [3.269, 5.233, 24.166], [10.264, 1.236, 22.579], [3.27, -0.018, 24.167], [1.514, 6.527, 24.533], [8.387, 2.322, 20.722], [1.513, 1.278, 24.536], [0.011, 6.418, 20.489], [10.201, 0.976, 20.321], [0.54, 0.741, 13.633], [6.768, -0.016, 24.166], [3.27, 3.763, 22.775], [8.516, 2.647, 23.064], [1.664, 0.009, 19.96], [6.764, 3.764, 22.777], [3.269, 1.236, 22.584], [5.018, 9.334, 24.593], [1.203, 3.655, 19.226], [6.762, 6.487, 22.584], [10.473, 7.824, 19.076], [6.765, 9.015, 22.774], [3.243, 2.177, 16.434], [10.267, 6.485, 22.58], [8.516, 7.898, 23.064], [6.766, 5.232, 24.168], [1.324, 9.201, 18.375], [5.919, 2.075, 18.801], [8.559, 8.804, 19.24], [7.91, 2.905, 17.076], [5.142, 9.0, 19.019], [1.52, 4.085, 24.59], [3.269, 6.486, 22.582], [5.021, 1.277, 24.542], [1.638, 4.241, 17.344], [8.519, 6.524, 24.534], [5.016, 3.907, 19.381], [6.625, 6.348, 20.492], [10.268, 3.761, 22.775], [5.017, 7.896, 23.065], [1.519, 2.647, 23.063], [10.268, 5.233, 24.163], [7.018, 10.222, 18.629], [6.759, 1.034, 20.426], [5.742, 8.779, 13.194], [5.016, 2.646, 23.067], [6.766, 1.238, 22.582], [8.878, 8.02, 15.571], [2.128, 2.41, 12.457], [0.216, 0.046, 15.28], [2.186, 3.935, 14.782], [8.854, 7.854, 17.188], [5.0, 10.411, 20.547], [7.698, 0.923, 17.113], [6.752, 5.183, 15.094], [9.308, 0.61, 15.893], [9.961, 4.824, 19.451], [1.958, 7.667, 17.068], [3.506, 6.957, 17.249], [9.916, 2.589, 12.058], [4.752, 8.09, 17.114], [5.069, 7.767, 20.86], [5.331, 1.196, 13.81], [4.514, 1.654, 17.446], [3.248, 2.701, 19.076], [1.563, 7.663, 21.052], [5.449, 2.844, 14.304], [3.62, 5.746, 16.027], [4.891, 3.75, 17.217], [8.547, 3.545, 18.916], [2.88, 4.038, 16.186], [7.372, 8.876, 15.35]]}, "run_times": ["melt and quench of 2 cells with the learned potential PET-MAD, 64 runs (169 atoms): 4,422 to 5,879 s each on 4 vCPUs (AMD EPYC).", "r²SCAN relaxation, 128 runs (169 atoms): 109 to 1,428 s each on 16 vCPUs (AMD EPYC, Intel Xeon).", "HSE06 single point, 4 runs (169 atoms): 686 to 1,022 s each on 16 vCPUs (AMD EPYC)."]}